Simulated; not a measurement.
{"material": "amorphous SiO₂/largely crystalline HfO₂ with an oxide layer of 50% Ba and 50% La", "family": "dipole layers between amorphous silica and largely crystalline hafnia", "design": {"dopant": "Ba", "codopant": "La", "share": 50}, "added_cations_1e14_per_cm2": {"Ba": 3.63, "La": 3.63}, "method": "Learned potentials made this structure. NEP89 quenched the two films, and PET-MAD relaxed them, and then, with every mass set to 25 u, melted the middle of the stack at 5000 K, held it at 3200 K for 4.5 ps, cooled it to 1400 K in 9 ps and then to 100 K, and relaxed it. r²SCAN at 500 eV (PAW, Γ point, dipole correction) then relaxed it for up to 12 steps, towards 0.12 eV/Å. Atoms tagged 0 stayed where the potentials put them, and those tagged 2 moved as one body. The undoped stacks' and crystalline oxides' values were calculated beforehand in the DFT code, with the same PAW files. A threshold shift is the vacuum step of a blank, which is the same stack with a layer of HfO₂, less this stack's.", "check_against_measurements": "This method missed its check: for six elements, differences between mean shifts were 0.32 V off, where 0.25 was allowed and predicting no change gives 0.44. That supports a large change's direction, and not its size. The other quantities are unchecked. No measured shift was compared for Ba.", "limits": "There is no silicon channel, gate metal or fixed charge, and the layer was put at the interface by hand. The potentials have no explicit long-range electrostatics. PET-MAD's energies favour large dipoles more than r²SCAN's do, so it probably exaggerates differences between layers. The slab's free faces can set its gap. The melt's height is fixed by an assumed volume for each oxide, which the added thickness mostly repeats.", "note": "This is one small glass. Its step scatters from glass to glass by 0.6 to 1.2 V, depending on the layer, so only the mean of many is a prediction. A state's shares are as the DFT code divides it among the atoms, and another division would give other shares.", "zero_of_the_shifts": "The blank only adds HfO₂ to HfO₂, which should shift nothing, yet its vacuum step lies 0.26 ± 0.05 V from that of the stack with no layer, for an unknown cause. So the zero of these shifts is unsure by about that much, and those from the blank were mostly more negative than the measured ones.", "threshold_shift_of_all_cells_V": {"mean": -1.017, "standard_error": 0.071, "cells": 128, "mean_from_the_stack_with_no_layer": -0.752}, "r2SCAN": {"vacuum_step_hafnia_less_silica_eV": 0.205, "slab_gap_eV": 3.64, "highest_filled_state_shares": {"O": 0.95, "Si": 0.0, "Hf": 0.03, "La": 0.02, "Ba": 0.01}, "lowest_empty_state_shares": {"O": 0.7, "Si": 0.26, "Hf": 0.0, "La": 0.0, "Ba": 0.03}, "threshold_shift_V": -1.222, "largest_force_left_eV_per_angstrom": 0.74, "dopants": {"Ba": {"effective_coordination_number": 6.45, "oxygen_bond_angstrom": 2.73, "share_of_its_oxygens_on_Si": 0.6, "share_of_its_oxygens_on_Hf": 0.36}, "La": {"effective_coordination_number": 5.3, "oxygen_bond_angstrom": 2.408, "share_of_its_oxygens_on_Si": 0.29, "share_of_its_oxygens_on_Hf": 0.67}}, "Si_O_Si_bridges": 43, "oxygens_on_one_Si": 10, "O_O_bonds": 0}, "structure_from_the_learned_potentials": {"cell_angstrom": [10.5, 10.5, 30.0], "elements": "O Si O O O Si Si Si Si O O Si O O O O Si O O O O O O Si O Si O O O O O Si O O O O Si O O Si O O Si O Si Si O O O Si Si Si Si O Si Si O Si O O O Si Si O O O O O O O O O O Hf O O O Hf Hf Hf O O O Hf O O O O Hf Hf Hf Hf O Hf Hf O O O O O Hf Hf O O O Hf Hf Hf O O O O O O O Hf O O O O O O O Hf O O Hf Hf Hf O O Hf O O O O Hf O O O O O O Hf O O La O Ba Ba O O La O O Ba O O La O La Ba", "tags": "100111011111110000011000110101110111101010111000010100011101000001110001222211122121211111112122112221212221222211121112211212122111221122112212111111111111111111", "positions_angstrom": [[4.937, 9.517, 12.547], [4.524, 10.298, 6.046], [1.972, 4.996, 6.592], [3.336, 0.181, 9.875], [1.362, 4.879, 10.558], [5.206, 0.682, 12.648], [3.104, 3.962, 7.162], [2.593, 3.433, 15.017], [5.884, 8.717, 11.474], [1.098, 8.651, 10.356], [9.71, 4.062, 11.648], [0.98, 9.516, 11.763], [3.712, 1.27, 12.336], [7.618, 2.715, 10.222], [4.598, 0.019, 7.684], [3.506, 0.895, 5.383], [0.924, 6.164, 7.057], [7.426, 4.479, 6.439], [9.435, 8.549, 8.756], [0.421, 5.819, 13.081], [8.456, 9.736, 14.17], [1.912, 10.171, 6.987], [0.801, 6.593, 8.626], [9.848, 1.529, 6.39], [1.771, 9.042, 13.046], [0.111, 5.41, 11.579], [3.828, 8.836, 5.822], [8.443, 1.154, 12.231], [4.62, 3.964, 6.495], [5.654, 4.864, 13.119], [3.866, 4.945, 11.273], [0.046, 7.636, 9.632], [3.237, 8.404, 8.34], [7.387, 9.338, 11.651], [7.969, 5.93, 13.477], [3.663, 6.455, 13.637], [2.835, 1.193, 11.015], [7.57, 10.186, 7.639], [5.969, 1.004, 11.165], [2.565, 8.672, 6.866], [9.899, 9.457, 12.045], [9.697, 3.078, 6.797], [7.524, 1.259, 10.887], [6.004, 7.192, 11.939], [6.782, 5.827, 12.41], [2.15, 1.126, 6.266], [9.974, 0.565, 7.703], [9.91, 5.659, 6.673], [6.497, 2.114, 7.026], [2.85, 4.325, 10.212], [7.138, 0.727, 6.456], [8.512, 10.029, 12.643], [8.919, 4.444, 7.145], [8.658, 4.427, 8.763], [4.135, 9.626, 8.969], [7.318, 4.215, 9.716], [5.288, 8.945, 9.941], [4.026, 5.069, 12.936], [6.092, 4.233, 8.641], [1.33, 0.614, 11.355], [2.488, 2.455, 7.161], [8.942, 10.105, 8.521], [6.124, 3.7, 7.098], [1.508, 7.546, 6.383], [8.492, 1.073, 5.611], [7.154, 5.201, 10.928], [8.536, 0.424, 9.85], [9.899, 6.652, 10.734], [3.309, 4.565, 8.627], [6.03, 0.002, 5.51], [0.724, 1.404, 5.533], [2.638, 2.676, 10.352], [3.57, 2.756, 22.799], [5.32, 3.873, 23.081], [0.074, 5.283, 22.599], [5.314, 5.244, 24.55], [4.228, 6.794, 17.677], [6.943, 0.092, 20.415], [7.149, 5.525, 20.39], [7.073, 1.29, 24.19], [7.071, 0.033, 22.608], [0.041, 1.663, 19.227], [1.819, 10.494, 24.562], [8.573, 7.844, 18.467], [7.068, 8.007, 22.791], [5.258, 9.298, 20.926], [1.822, 9.265, 20.898], [2.347, 6.533, 19.461], [2.597, 5.429, 17.552], [3.497, 0.085, 20.478], [1.802, 2.7, 19.481], [1.896, 8.421, 18.152], [3.559, 5.284, 22.599], [5.596, 2.708, 19.098], [8.824, 3.872, 23.084], [8.817, 5.246, 24.551], [2.074, 9.7, 16.667], [5.365, 4.066, 20.943], [8.826, 10.494, 24.56], [5.321, 10.495, 24.564], [5.318, 9.125, 23.091], [3.688, 5.269, 20.532], [3.567, 0.032, 22.607], [5.202, 6.618, 20.554], [0.073, 2.757, 22.801], [3.564, 6.535, 24.184], [1.821, 3.874, 23.087], [0.209, 0.012, 20.436], [0.072, 0.034, 22.603], [0.067, 8.008, 22.794], [5.324, 2.437, 24.61], [1.813, 7.687, 24.614], [8.776, 4.304, 20.802], [7.391, 1.658, 19.258], [3.668, 4.001, 18.926], [3.572, 1.287, 24.19], [9.461, 6.034, 18.341], [8.422, 8.246, 16.611], [8.463, 7.041, 20.591], [1.823, 2.436, 24.618], [5.318, 7.684, 24.612], [4.665, 9.773, 15.886], [8.404, 3.742, 16.067], [7.066, 6.537, 24.18], [1.867, 1.302, 20.981], [7.063, 5.283, 22.595], [5.272, 7.956, 19.078], [8.819, 9.125, 23.087], [0.073, 1.286, 24.191], [0.07, 8.894, 18.935], [6.878, 9.31, 18.853], [3.605, 0.679, 16.802], [7.075, 2.758, 22.797], [8.814, 7.687, 24.611], [3.656, 9.277, 18.834], [1.911, 4.147, 20.97], [1.816, 9.125, 23.087], [3.566, 8.008, 22.8], [5.999, 1.14, 13.893], [6.84, 4.245, 18.716], [1.817, 5.245, 24.561], [8.822, 2.437, 24.617], [8.831, 9.903, 20.895], [0.067, 6.539, 24.184], [1.641, 7.018, 16.726], [2.914, 1.899, 15.447], [3.269, 8.404, 14.702], [1.004, 3.675, 15.077], [7.077, 0.197, 16.088], [9.945, 7.708, 14.691], [6.827, 6.76, 18.544], [5.154, 1.299, 20.5], [9.512, 3.951, 14.094], [3.208, 3.804, 13.536], [2.988, 1.264, 18.723], [6.291, 5.39, 16.29], [5.239, 1.804, 17.37], [1.058, 4.192, 18.281], [9.097, 3.529, 18.217], [3.414, 4.434, 16.047], [0.058, 6.038, 20.391], [10.43, 2.52, 9.922]]}, "structure_after_r2SCAN": {"cell_angstrom": [10.5, 10.5, 30.0], "elements": "O Si O O O Si Si Si Si O O Si O O O O Si O O O O O O Si O Si O O O O O Si O O O O Si O O Si O O Si O Si Si O O O Si Si Si Si O Si Si O Si O O O Si Si O O O O O O O O O O Hf O O O Hf Hf Hf O O O Hf O O O O Hf Hf Hf Hf O Hf Hf O O O O O Hf Hf O O O Hf Hf Hf O O O O O O O Hf O O O O O O O Hf O O Hf Hf Hf O O Hf O O O O Hf O O O O O O Hf O O La O Ba Ba O O La O O Ba O O La O La Ba", "tags": "100111011111110000011000110101110111101010111000010100011101000001110001222211122121211111112122112221212221222211121112211212122111221122112212111111111111111111", "positions_angstrom": [[5.005, 9.569, 12.53], [4.524, 10.298, 6.046], [1.972, 4.996, 6.592], [3.31, 0.186, 9.826], [1.242, 4.819, 10.507], [5.181, 0.715, 12.545], [3.104, 3.962, 7.162], [1.899, 3.084, 14.371], [5.875, 8.713, 11.464], [1.069, 8.704, 10.283], [9.526, 4.202, 11.551], [0.976, 9.524, 11.714], [3.693, 1.269, 12.246], [7.564, 2.774, 10.286], [4.598, 0.019, 7.684], [3.506, 0.895, 5.383], [0.924, 6.164, 7.057], [7.426, 4.479, 6.439], [9.435, 8.549, 8.756], [0.503, 5.927, 13.034], [8.321, 9.817, 14.143], [1.912, 10.171, 6.987], [0.801, 6.593, 8.626], [9.848, 1.529, 6.39], [1.858, 8.967, 12.879], [0.054, 5.449, 11.604], [3.828, 8.836, 5.822], [8.389, 1.166, 12.174], [4.62, 3.964, 6.495], [5.572, 4.59, 12.802], [3.716, 5.081, 11.209], [0.039, 7.642, 9.623], [3.237, 8.404, 8.34], [7.414, 9.284, 11.584], [7.747, 5.726, 13.412], [3.824, 6.101, 13.85], [2.793, 1.199, 10.954], [7.57, 10.186, 7.639], [5.935, 0.967, 11.039], [2.565, 8.672, 6.866], [9.903, 9.505, 12.063], [9.697, 3.078, 6.797], [7.478, 1.266, 10.816], [5.886, 7.19, 11.971], [6.612, 5.764, 12.285], [2.15, 1.126, 6.266], [9.974, 0.565, 7.703], [9.91, 5.659, 6.673], [6.497, 2.114, 7.026], [2.757, 4.34, 10.177], [7.138, 0.727, 6.456], [8.485, 10.031, 12.612], [8.919, 4.444, 7.145], [8.658, 4.427, 8.763], [4.135, 9.626, 8.969], [7.321, 4.253, 9.695], [5.28, 8.931, 9.928], [3.934, 4.865, 12.841], [6.092, 4.233, 8.641], [1.3, 0.623, 11.3], [2.488, 2.455, 7.161], [8.942, 10.105, 8.521], [6.124, 3.7, 7.098], [1.508, 7.546, 6.383], [8.492, 1.073, 5.611], [7.094, 5.357, 10.78], [8.517, 0.474, 9.809], [9.875, 6.701, 10.729], [3.309, 4.565, 8.627], [6.03, 0.002, 5.51], [0.724, 1.404, 5.533], [2.618, 2.683, 10.29], [2.75, 2.605, 22.338], [4.5, 3.722, 22.62], [-0.746, 5.132, 22.138], [4.494, 5.093, 24.088], [3.4, 6.745, 17.124], [6.13, -0.053, 19.974], [6.33, 5.389, 19.942], [6.253, 1.139, 23.729], [6.251, -0.118, 22.147], [-0.729, 1.463, 18.73], [0.999, 10.343, 24.101], [7.757, 7.694, 18.087], [6.248, 7.856, 22.33], [4.454, 9.16, 20.467], [1.006, 9.117, 20.367], [1.581, 6.431, 19.073], [1.769, 5.254, 17.145], [2.716, -0.022, 20.04], [1.013, 2.545, 19.028], [1.093, 8.28, 17.877], [2.739, 5.133, 22.138], [4.784, 2.577, 18.641], [8.004, 3.721, 22.622], [7.997, 5.096, 24.09], [1.369, 9.492, 16.322], [4.549, 3.925, 20.484], [8.006, 10.343, 24.099], [4.501, 10.344, 24.102], [4.498, 8.974, 22.63], [2.888, 5.127, 20.102], [2.747, -0.119, 22.146], [4.363, 6.486, 20.096], [-0.747, 2.606, 22.34], [2.744, 6.384, 23.723], [1.001, 3.723, 22.626], [-0.612, -0.136, 19.989], [-0.748, -0.117, 22.142], [-0.753, 7.857, 22.333], [4.504, 2.286, 24.149], [0.993, 7.536, 24.153], [7.948, 4.129, 20.359], [6.604, 1.507, 18.816], [2.875, 3.89, 18.444], [2.752, 1.136, 23.729], [8.558, 5.836, 17.919], [7.447, 7.824, 16.183], [7.672, 6.892, 20.152], [1.003, 2.286, 24.156], [4.498, 7.533, 24.151], [4.066, 9.561, 15.62], [7.811, 3.476, 15.724], [6.246, 6.386, 23.718], [1.054, 1.162, 20.529], [6.243, 5.132, 22.134], [4.456, 7.824, 18.62], [7.999, 8.974, 22.626], [-0.747, 1.135, 23.73], [-0.801, 8.753, 18.462], [6.084, 9.168, 18.414], [2.906, 0.461, 16.405], [6.255, 2.607, 22.335], [7.994, 7.536, 24.15], [2.88, 9.187, 18.42], [1.117, 3.984, 20.513], [0.996, 8.974, 22.626], [2.746, 7.857, 22.339], [5.981, 1.347, 13.72], [6.026, 4.099, 18.279], [0.997, 5.094, 24.1], [8.002, 2.286, 24.156], [8.013, 9.758, 20.431], [-0.754, 6.388, 23.723], [0.765, 6.874, 16.46], [2.367, 1.644, 14.968], [2.727, 7.918, 14.769], [0.38, 2.933, 13.828], [6.486, 0.008, 15.893], [9.433, 7.455, 14.555], [6.001, 6.617, 18.183], [4.37, 1.174, 20.067], [8.69, 3.308, 13.694], [2.979, 3.621, 13.213], [2.264, 1.181, 18.284], [5.994, 5.494, 15.829], [4.513, 1.615, 16.951], [0.204, 4.083, 17.93], [8.27, 3.271, 17.928], [2.069, 4.205, 15.543], [-0.74, 5.827, 19.918], [10.397, 2.546, 10.023]]}, "run_times": ["melt and quench of 2 cells with the learned potential PET-MAD, 64 runs (162 atoms): 1,986 to 5,332 s each on 4 vCPUs (AMD EPYC, Intel Xeon).", "r²SCAN relaxation, 128 runs (162 atoms): 138 to 1,000 s each on 16 vCPUs (AMD EPYC, Intel Xeon).", "HSE06 single point, 4 runs (162 atoms): 457 to 751 s each on 16 vCPUs (AMD EPYC)."]}